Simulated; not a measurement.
{"molecule": "Mo(NtBu)F2", "what": "How (tert-butylimido)difluoromolybdenum ionises, takes up an electron and breaks into ions, in the gas", "formula": "C4H9F2MoN", "ligands": {"NtBu": "tert-butylimido"}, "about": "Each species is calculated as one molecule in vacuum, in its lowest form found. Molecules are chosen to fill series, and some have never been made.", "series": ["The ions of M(NtBu)F2, in the gas", "The ions of MoF2X (X doubly bound), in the gas", "The ions of Mo(NtBu)X2, in the gas", "The ions of Mo(NtBu)ₙF2, in the gas", "The ions of Mo(NtBu)Fₙ, in the gas", "Ions by the loss of NtBu from M(NtBu)F2, in the gas", "Ions by the loss of X from MoF2X (X doubly bound), in the gas", "Ions by the loss of NtBu from Mo(NtBu)X2, in the gas", "Ions by the loss of NtBu from Mo(NtBu)Fₙ, in the gas", "Ions by the loss of F from M(NtBu)F2, in the gas", "Ions by the loss of F from MoF2X (X doubly bound), in the gas", "Ions by the loss of X from Mo(NtBu)X2, in the gas", "Ions by the loss of F from Mo(NtBu)ₙF2, in the gas"], "method": {"program": "PySCF 2.15.1, with density fitting. Our own code converges most of its orbitals, by direct minimisation, moves the atoms, and does some of its sums in a faster order.", "structures": "Relaxed in ωB97X-D3(BJ) and def2-TZVP (def2-SVP on C and H past 12 atoms), with core potentials beyond Kr, and with diffuse s and p functions for an anion. Differences of its forces gave the harmonic vibrations. Hirshfeld's charges and spins rest on spherical, spin-restricted Hartree–Fock atoms in their ground configurations, with fractional fillings.", "search": "A neutral's shapes, conformers and spins were searched with the learned potential OrbMol-v2, and then with DFT. Each ion was relaxed in its likely spins, first in def2-SVP, from the neutral's structure, from forms that the potential proposed and, with up to 8 atoms, from stretched and bent ones. It's the lowest form that any start reached, even if its bonds changed. Other isomers weren't searched for, and may lie lower.", "energies": "Differences of single points on those structures, with all electrons and scalar relativity (X2C), in x2c-TZVPPall with diffuse s, p and d functions (on H, x2c-TZVPall with a diffuse s). Each electronic state is the lowest found in ωB97X-D3(BJ), and the other methods start from it. Open shells are unrestricted, and so is a singlet where that was found to lower it. The main method is ωB97M-V, whose VV10 term is added after convergence, and B2GP-PLYP is a double hybrid. Each species has the spin that is lowest in ωB97M-V, unless all three other functionals put another lower. PBE0, and r²SCAN more so, tend to spread a hole or an extra electron too widely, which makes such ions too stable. An anion counts only if it holds its electron, in ωB97M-V and at its own structure, since the energy of one that doesn't depends on the basis.", "shared_terms": "Every method's value includes the same spin–orbit shift, from two-component X2C with Boettger's screening, in a split-valence basis, with 30% exact and 70% non-collinear Slater exchange, whose spin part is scaled where a transition metal's spin would otherwise change. In tests that scaling itself lowered a state by up to 0.14 eV (2% of an ionisation energy), and which states had it isn't recorded. The shift can also miss much of a degenerate level's lowering, which matters most in small radicals of heavy metals. Adiabatic values and thresholds are for 0 K, with the same unscaled zero-point energies. Vertical ones have none. An affinity is positive where the anion lies below the neutral.", "neutrals_whose_search_was_refined_in_PBE0-D3(BJ)_in_dft": ["MoF2"]}, "checks_against_measurements": ["On 24 measured vertical ionisation energies of transition metals' compounds (d⁰ and d¹⁰ halides and oxides, metallocenes and two carbonyls), ωB97M-V is off by a mean of 0.22 eV (2.3%), which passes the limit of 5% that was set beforehand, as do its trends. It had no case like this one, so this counts as unchecked.", "On 23 measured adiabatic ionisation energies of transition metals' compounds (small oxides, carbonyls, Cp compounds and three monofluorides), ωB97M-V is off by a mean of 0.22 eV (2.9%), which passes the limit of 5% that was set beforehand, as do its trends. It had no case like this one, so this counts as unchecked.", "On 36 measured adiabatic electron affinities of transition metals' compounds (mostly oxides and carbonyls, with only two halides), ωB97M-V is off by a mean of 0.20 eV (9.8%), which passes the limit of 12% that was set beforehand, as do its trends. It had no case like this one, so this counts as unchecked.", "On 14 measured vertical detachment energies (two thirds of them of metal halides' closed-shell anions), ωB97M-V is off by a mean of 0.13 eV (2.7%), but that is too few to judge. It gave no value for 1 more. Its mean signed error is -2.0%, and its largest is 0.22 eV. Its differences between related molecules are 17% off, and 5 of the 5 that are clearly not zero have the right sign. The other methods' mean errors are PBE0-D3(BJ) 11.1% on 14, r²SCAN-D4 15.0% on 14, B2GP-PLYP-D3(BJ) 5.4% on 14, CCSD(T) 1.2% on 14.", "On 16 measured thresholds of dissociative ionisation (of halomethanes, three hydrides and three carbonyls), ωB97M-V is off by a mean of 0.25 eV (2.1%), which passes the limit of 3% that was set beforehand, as do its trends. It had no case like this one, so this counts as unchecked.", "Vertical affinities and the other thresholds have no check of their own."], "check_of_the_search": "120 of these molecules, of up to 25 atoms, were drawn at random and calculated again from other starts, with twice the search. Of 63 main-group ones, 59 kept their ionisation energies and adiabatic affinity within 0.05 eV (about 0.5% of an ionisation energy), and in 1 a value changed by over 0.2 eV or only one search found the ion. Of 57 with a transition metal, 54 kept their ionisation energies and adiabatic affinity within 0.05 eV (about 0.5% of an ionisation energy), and in none a value changed by over 0.2 eV or only one search found the ion.", "check_in_a_second_code": "Psi4 1.11 repeated ωB97M-V's single points for 56 small molecules drawn at random, from its own first guess and with no search for the electronic state. Of 99 adiabatic ionisation energies and affinities, 88 agree within 0.02 eV (about 0.2% of an ionisation energy, or 1% of an affinity), and 9 differ by over 0.1 eV. In 8 of those Psi4's total energies are the higher, as they would be if it stopped in a higher state. The median difference is 0.3 meV. ", "doubts": ["Some of these results are doubtful; see the notes after them."], "ionisation": {"vertical_ionisation_energy": {"eV": {"ωB97M-V": 8.43, "PBE0-D3(BJ)": 8.38, "r²SCAN-D4": 8.12, "B2GP-PLYP-D3(BJ)": 8.37}, "agreement": "They agree on its sign, and span 0.31 eV (4% of ωB97M-V's).", "of_which_eV": {"spin–orbit": 0.0}}, "adiabatic_ionisation_energy": {"eV": {"ωB97M-V": 7.93, "PBE0-D3(BJ)": 7.84, "r²SCAN-D4": 7.63, "B2GP-PLYP-D3(BJ)": 7.76}, "agreement": "They agree on its sign, and span 0.30 eV (4% of ωB97M-V's).", "of_which_eV": {"zero-point": 0.03, "spin–orbit": 0.0}}, "the_ion's_relaxation_from_the_neutral's_structure_in_ωB97M-V_eV": -0.53, "the_orbital_that_is_emptied_in_ωB97M-V": {"percent_on": {"Mo 4d": 80, "F 2p": 17}, "rms_radius_Å": 1.2, "without_that_electron_it_is_a": "doublet"}}, "attachment": {"vertical_electron_affinity": {"eV": {"ωB97M-V": 1.19, "PBE0-D3(BJ)": 1.01, "r²SCAN-D4": 1.0, "B2GP-PLYP-D3(BJ)": 1.22}, "agreement": "They agree on its sign, and span 0.22 eV (18% of ωB97M-V's).", "of_which_eV": {"spin–orbit": 0.0}}, "adiabatic_electron_affinity": {"eV": {"ωB97M-V": 1.29, "PBE0-D3(BJ)": 1.09, "r²SCAN-D4": 1.1, "B2GP-PLYP-D3(BJ)": 1.3}, "agreement": "They agree on its sign, and span 0.21 eV (16% of ωB97M-V's).", "of_which_eV": {"zero-point": 0.03, "spin–orbit": 0.0}}, "anion's_vertical_detachment_energy": {"eV": {"ωB97M-V": 1.34, "PBE0-D3(BJ)": 1.15, "r²SCAN-D4": 1.14, "B2GP-PLYP-D3(BJ)": 1.39}, "agreement": "They agree on its sign, and span 0.25 eV (19% of ωB97M-V's).", "of_which_eV": {"spin–orbit": 0.0}}, "the_ion's_relaxation_from_the_neutral's_structure_in_ωB97M-V_eV": -0.07, "the_extra_electron's_orbital_in_the_relaxed_anion_in_ωB97M-V": {"percent_on": {"Mo 4d": 63, "Mo 5s": 33}, "rms_radius_Å": 1.7, "without_that_electron_it_is_a": "triplet"}}, "breaking": {"a_threshold_is": "The least energy that an electron has to bring, for two parts at rest in their lowest forms. An ion can appear later than that, since no barrier or rate of breaking is calculated, and attachment happens only at the molecule's resonances, which aren't calculated either. A negative threshold means that the step gives out energy. To break a bond into neutrals or an ion pair, an electron usually has to excite the molecule first, which can take several eV more than the energy given. Only the breaks that are listed were calculated, and another, such as one within a ligand or the loss of H2 or HX, may need less.", "breaks": [{"parts": [{"species": "MoF2", "name": "molybdenum difluoride", "spins": {"MoF2": "quintet", "MoF2⁺": "quartet", "MoF2⁻": "sextet"}, "in_ωB97M-V_eV": {"adiabatic ionisation energy": 8.67, "adiabatic electron affinity": 1.29}}, {"species": "NtBu", "name": "tert-butylnitrene", "spins": {"NtBu": "triplet", "NtBu⁺": "doublet", "NtBu⁻": "doublet"}, "in_ωB97M-V_eV": {"adiabatic ionisation energy, to NtBu⁺ (rearranged)": 6.0, "adiabatic electron affinity": 0.28}, "notes": ["NtBu⁺ has 1 stretched or broken C–C bond (2.60 Å) and 1 new C–N contact at a bonding distance (1.42 Å)."]}], "thresholds": [{"bond dissociation energy at 0 K": "Mo(NtBu)F2 → MoF2 + NtBu", "eV": {"ωB97M-V": 4.78, "PBE0-D3(BJ)": 4.77, "r²SCAN-D4": 4.84, "B2GP-PLYP-D3(BJ)": 5.17}, "agreement": "They agree on its sign, and span 0.40 eV (8% of ωB97M-V's).", "of_which_eV": {"zero-point": -0.12, "spin–orbit": 0.0}}, {"dissociative ionisation": "e⁻ + Mo(NtBu)F2 → MoF2⁺ + NtBu + 2 e⁻", "eV": {"ωB97M-V": 13.45, "PBE0-D3(BJ)": 13.55, "r²SCAN-D4": 13.73, "B2GP-PLYP-D3(BJ)": 13.92}, "agreement": "They agree on its sign, and span 0.47 eV (3% of ωB97M-V's).", "of_which_eV": {"zero-point": -0.1, "spin–orbit": -0.03}, "dissociation_energy_of_Mo(NtBu)F2⁺_into_these_in_ωB97M-V_eV": 5.52}, {"dissociative ionisation": "e⁻ + Mo(NtBu)F2 → MoF2 + NtBu⁺ (rearranged) + 2 e⁻", "eV": {"ωB97M-V": 10.78, "PBE0-D3(BJ)": 10.69, "r²SCAN-D4": 10.75, "B2GP-PLYP-D3(BJ)": 11.18}, "agreement": "They agree on its sign, and span 0.49 eV (5% of ωB97M-V's).", "of_which_eV": {"zero-point": -0.11, "spin–orbit": 0.0}, "dissociation_energy_of_Mo(NtBu)F2⁺_into_these_in_ωB97M-V_eV": 2.85}, {"dissociative attachment": "e⁻ + Mo(NtBu)F2 → MoF2⁻ + NtBu", "eV": {"ωB97M-V": 3.49, "PBE0-D3(BJ)": 3.38, "r²SCAN-D4": 3.51, "B2GP-PLYP-D3(BJ)": 3.81}, "agreement": "They agree on its sign, and span 0.43 eV (12% of ωB97M-V's).", "of_which_eV": {"zero-point": -0.14, "spin–orbit": 0.0}, "dissociation_energy_of_Mo(NtBu)F2⁻_into_these_in_ωB97M-V_eV": 4.79}, {"dissociative attachment": "e⁻ + Mo(NtBu)F2 → MoF2 + NtBu⁻", "eV": {"ωB97M-V": 4.5, "PBE0-D3(BJ)": 4.57, "r²SCAN-D4": 4.56, "B2GP-PLYP-D3(BJ)": 4.93}, "agreement": "They agree on its sign, and span 0.43 eV (10% of ωB97M-V's).", "of_which_eV": {"zero-point": -0.2, "spin–orbit": 0.0}, "dissociation_energy_of_Mo(NtBu)F2⁻_into_these_in_ωB97M-V_eV": 5.79}, {"ion pair": "e⁻ + Mo(NtBu)F2 → MoF2⁻ + NtBu⁺ (rearranged) + e⁻", "eV": {"ωB97M-V": 9.49, "PBE0-D3(BJ)": 9.31, "r²SCAN-D4": 9.41, "B2GP-PLYP-D3(BJ)": 9.81}, "agreement": "They agree on its sign, and span 0.50 eV (5% of ωB97M-V's).", "of_which_eV": {"zero-point": -0.14, "spin–orbit": 0.0}}]}, {"parts": [{"species": "Mo(NtBu)F", "name": "(tert-butylimido)fluoromolybdenum", "spins": {"Mo(NtBu)F": "quartet", "Mo(NtBu)F⁺": "triplet", "Mo(NtBu)F⁻": "triplet"}, "in_ωB97M-V_eV": {"adiabatic ionisation energy": 7.46, "adiabatic electron affinity": 1.22}}, {"species": "F", "name": "fluorine atom", "spins": {"F": "doublet", "F⁺": "triplet", "F⁻": "singlet"}, "in_ωB97M-V_eV": {"adiabatic ionisation energy": 17.43, "adiabatic electron affinity": 3.34}}], "thresholds": [{"bond dissociation energy at 0 K": "Mo(NtBu)F2 → Mo(NtBu)F + F", "eV": {"ωB97M-V": 5.37, "PBE0-D3(BJ)": 5.21, "r²SCAN-D4": 5.38, "B2GP-PLYP-D3(BJ)": 5.32}, "agreement": "They agree on its sign, and span 0.17 eV (3% of ωB97M-V's).", "of_which_eV": {"zero-point": -0.05, "spin–orbit": 0.0}}, {"dissociative ionisation": "e⁻ + Mo(NtBu)F2 → Mo(NtBu)F⁺ + F + 2 e⁻", "eV": {"ωB97M-V": 12.83, "PBE0-D3(BJ)": 12.69, "r²SCAN-D4": 12.8, "B2GP-PLYP-D3(BJ)": 12.82}, "agreement": "They agree on its sign, and span 0.14 eV (1% of ωB97M-V's).", "of_which_eV": {"zero-point": -0.05, "spin–orbit": 0.0}, "dissociation_energy_of_Mo(NtBu)F2⁺_into_these_in_ωB97M-V_eV": 4.9}, {"dissociative ionisation": "e⁻ + Mo(NtBu)F2 → Mo(NtBu)F + F⁺ + 2 e⁻", "eV": {"ωB97M-V": 22.8, "PBE0-D3(BJ)": 22.64, "r²SCAN-D4": 22.91, "B2GP-PLYP-D3(BJ)": 22.69}, "agreement": "They agree on its sign, and span 0.27 eV (1% of ωB97M-V's).", "of_which_eV": {"zero-point": -0.05, "spin–orbit": 0.0}, "dissociation_energy_of_Mo(NtBu)F2⁺_into_these_in_ωB97M-V_eV": 14.87}, {"dissociative attachment": "e⁻ + Mo(NtBu)F2 → Mo(NtBu)F⁻ + F", "eV": {"ωB97M-V": 4.15, "PBE0-D3(BJ)": 4.35, "r²SCAN-D4": 4.62, "B2GP-PLYP-D3(BJ)": 4.15}, "agreement": "They agree on its sign, and span 0.47 eV (11% of ωB97M-V's).", "of_which_eV": {"zero-point": -0.08, "spin–orbit": 0.0}, "dissociation_energy_of_Mo(NtBu)F2⁻_into_these_in_ωB97M-V_eV": 5.44}, {"dissociative attachment": "e⁻ + Mo(NtBu)F2 → Mo(NtBu)F + F⁻", "eV": {"ωB97M-V": 2.03, "PBE0-D3(BJ)": 1.99, "r²SCAN-D4": 2.1, "B2GP-PLYP-D3(BJ)": 1.96}, "agreement": "They agree on its sign, and span 0.14 eV (7% of ωB97M-V's).", "of_which_eV": {"zero-point": -0.05, "spin–orbit": 0.0}, "dissociation_energy_of_Mo(NtBu)F2⁻_into_these_in_ωB97M-V_eV": 3.33}, {"ion pair": "e⁻ + Mo(NtBu)F2 → Mo(NtBu)F⁺ + F⁻ + e⁻", "eV": {"ωB97M-V": 9.5, "PBE0-D3(BJ)": 9.47, "r²SCAN-D4": 9.52, "B2GP-PLYP-D3(BJ)": 9.47}, "agreement": "They agree on its sign, and span 0.05 eV (1% of ωB97M-V's).", "of_which_eV": {"zero-point": -0.05, "spin–orbit": 0.0}}]}], "notes": ["In ωB97M-V the lowest dissociative ionisation here is e⁻ + Mo(NtBu)F2 → MoF2 + NtBu⁺ (rearranged) + 2 e⁻, at 10.78 eV. It's the lowest in the other methods too.", "Of the thresholds given, the lowest whose ion keeps its own bonds is e⁻ + Mo(NtBu)F2 → Mo(NtBu)F⁺ + F + 2 e⁻, at 12.83 eV.", "In ωB97M-V the lowest dissociative attachment here is e⁻ + Mo(NtBu)F2 → Mo(NtBu)F + F⁻, at 2.03 eV. It's the lowest in the other methods too."]}, "structures": [{"species": "Mo(NtBu)F2", "spin": "triplet", "⟨S²⟩_in_ωB97M-V": 2.03, "spins_relaxed": ["singlet", "triplet"], "electronic_energies_of_other_low_spins_over_this_one_eV": {"singlet": {"ωB97M-V": 0.16, "PBE0-D3(BJ)": 0.23, "r²SCAN-D4": 0.13, "B2GP-PLYP-D3(BJ)": 0.06, "note": "This is a mixture of spins (⟨S²⟩ is 0.65 in ωB97M-V), so the pure singlet's gap may differ much."}}, "starts_relaxed": {"by the learned potential": 66, "by DFT": 2}, "in_ωB97X-D3(BJ)": {"parts": [{"part": "Mo", "count": 1, "Hirshfeld_charge_e": 0.75, "Hirshfeld_spin": 1.94}, {"part": "NtBu", "count": 1, "distances_Å": {"Mo–N": 1.694}, "Hirshfeld_charge_e": -0.12, "Hirshfeld_spin": -0.09}, {"part": "F", "count": 2, "distances_Å": {"Mo–F": 1.897}, "Hirshfeld_charge_e": -0.31, "Hirshfeld_spin": 0.07}], "angles_degrees": {"F–Mo–F": [122], "F–Mo–N": [119]}, "zero_point_energy_eV": 3.562, "atoms_Å": "Mo 0.000 0.000 0.000; C 3.070 0.887 -2.245; C 2.105 -0.304 -2.315; C 2.852 -1.628 -2.116; C 1.337 -0.304 -3.643; N 1.132 -0.152 -1.251; H 3.588 0.907 -1.274; H 3.827 0.809 -3.041; H 2.524 1.834 -2.369; H 2.148 -2.474 -2.137; H 3.371 -1.635 -1.145; H 3.598 -1.773 -2.912; H 0.785 0.640 -3.771; H 0.618 -1.136 -3.674; H 2.038 -0.418 -4.484; F -0.888 1.657 0.251; F -0.352 -1.495 1.114"}}, {"species": "Mo(NtBu)F2⁺", "spin": "doublet", "⟨S²⟩_in_ωB97M-V": 0.76, "spins_relaxed": ["doublet", "quartet"], "starts_relaxed": {"by the learned potential": 30, "by DFT": 4}, "in_ωB97X-D3(BJ)": {"parts": [{"part": "Mo", "count": 1, "Hirshfeld_charge_e": 1.11, "Hirshfeld_spin": 1.0}, {"part": "NtBu", "count": 1, "distances_Å": {"Mo–N": 1.654}, "Hirshfeld_charge_e": 0.24, "Hirshfeld_spin": -0.06}, {"part": "F", "count": 2, "distances_Å": {"Mo–F": 1.814}, "Hirshfeld_charge_e": -0.18, "Hirshfeld_spin": 0.03}], "angles_degrees": {"F–Mo–F": [126], "F–Mo–N": [107]}, "zero_point_energy_eV": 3.589, "atoms_Å": "Mo 0.000 0.000 0.000; C 2.960 0.850 -2.381; C 2.004 -0.349 -2.362; C 2.736 -1.682 -2.186; C 1.062 -0.355 -3.575; N 1.136 -0.167 -1.191; H 3.586 0.874 -1.477; H 3.622 0.751 -3.254; H 2.409 1.798 -2.471; H 2.027 -2.521 -2.126; H 3.367 -1.674 -1.286; H 3.386 -1.843 -3.059; H 0.504 0.590 -3.653; H 0.354 -1.196 -3.526; H 1.672 -0.472 -4.483; F -1.098 1.353 -0.503; F -0.519 -1.670 0.480"}}, {"species": "Mo(NtBu)F2⁻", "spin": "doublet", "⟨S²⟩_in_ωB97M-V": 0.76, "spins_relaxed": ["doublet", "quartet"], "electronic_energies_of_other_low_spins_over_this_one_eV": {"quartet": {"ωB97M-V": 0.37, "PBE0-D3(BJ)": 0.22, "r²SCAN-D4": 0.26, "B2GP-PLYP-D3(BJ)": 0.46}}, "starts_relaxed": {"by the learned potential": 52, "by DFT": 5}, "in_ωB97X-D3(BJ)": {"parts": [{"part": "Mo", "count": 1, "Hirshfeld_charge_e": 0.23, "Hirshfeld_spin": 0.95}, {"part": "NtBu", "count": 1, "distances_Å": {"Mo–N": 1.721}, "Hirshfeld_charge_e": -0.47, "Hirshfeld_spin": -0.04}, {"part": "F", "count": 2, "distances_Å": {"Mo–F": 1.933}, "Hirshfeld_charge_e": -0.38, "Hirshfeld_spin": 0.05}], "angles_degrees": {"F–Mo–F": [116], "F–Mo–N": [122, 123]}, "zero_point_energy_eV": 3.529, "atoms_Å": "Mo 0.000 0.000 0.000; C 2.383 0.587 -3.061; C 1.364 -0.534 -2.796; C 2.079 -1.894 -2.763; C 0.287 -0.533 -3.892; N 0.733 -0.309 -1.526; H 3.137 0.601 -2.258; H 2.894 0.451 -4.031; H 1.871 1.562 -3.060; H 1.350 -2.696 -2.564; H 2.820 -1.905 -1.948; H 2.591 -2.104 -3.719; H -0.250 0.429 -3.885; H -0.449 -1.329 -3.695; H 0.729 -0.692 -4.892; F 0.372 1.594 1.028; F -1.258 -1.232 0.795"}}], "notes_on_the_results": {"doubts": ["In the reference determinant of B2GP-PLYP-D3(BJ), Mo(NtBu)F2⁺ is a mixture of spins (⟨S²⟩ is 0.90, against 0.75 for a pure doublet), which makes B2GP-PLYP-D3(BJ) less sure.", "The quartet of MoF2⁻ lies too close to its sextet to be sure of its spin.", "In the reference determinant of B2GP-PLYP-D3(BJ), Mo(NtBu)F⁺ is a mixture of spins (⟨S²⟩ is 2.28, against 2.00 for a pure triplet), which makes B2GP-PLYP-D3(BJ) less sure.", "In the reference determinant of B2GP-PLYP-D3(BJ), Mo(NtBu)F⁻ is a mixture of spins (⟨S²⟩ is 2.18, against 2.00 for a pure triplet), which makes B2GP-PLYP-D3(BJ) less sure.", "In the reference determinant of B2GP-PLYP-D3(BJ), Mo(NtBu)F2⁺ at the neutral's structure is a mixture of spins (⟨S²⟩ is 0.97, against 0.75 for a pure doublet), which makes B2GP-PLYP-D3(BJ) less sure.", "In the reference determinant of B2GP-PLYP-D3(BJ), Mo(NtBu)F2 at the anion's structure is a mixture of spins (⟨S²⟩ is 2.19, against 2.00 for a pure triplet), which makes B2GP-PLYP-D3(BJ) less sure."]}, "run_times": ["search over shapes, conformers and spins, with the learned potential OrbMol-v2, 3 runs (14 to 17 atoms): 24 to 148 s each on 4 vCPUs (AMD EPYC).", "ωB97X-D3(BJ) relaxations of a neutral species, with its vibrations, and its single points in four functionals and with spin–orbit coupling, and its ions at that structure, its Hartree–Fock orbitals and its dipole in small fields, in PySCF, 2 runs (16 to 17 atoms): 1,683 to 1,883 s each on 8 vCPUs (AMD EPYC).", "search over the ions' shapes, conformers and spins, with the learned potential OrbMol-v2, 4 runs (3 to 17 atoms): 20 to 156 s each on 4 vCPUs (AMD EPYC).", "ωB97X-D3(BJ) relaxations of a cation, with its vibrations, and its single points in four functionals and with spin–orbit coupling, in PySCF, 2 runs (16 to 17 atoms): 1,156 to 1,438 s each on 8 vCPUs (AMD EPYC).", "ωB97X-D3(BJ) relaxations of an anion, with its vibrations, and its single points in four functionals and with spin–orbit coupling, in PySCF, 2 runs (16 to 17 atoms): 1,794 to 3,078 s each on 8 vCPUs (AMD EPYC).", "ωB97X-D3(BJ) relaxations of a neutral species, with its vibrations, and its single points in four functionals and with spin–orbit coupling, and its ions at that structure, its Hartree–Fock orbitals and its dipole in small fields, in PySCF, 3 runs (1 to 14 atoms): 14 to 732 s each on 4 vCPUs (AMD EPYC).", "ωB97X-D3(BJ) relaxations of a cation, with its vibrations, and its single points in four functionals and with spin–orbit coupling, in PySCF, 3 runs (1 to 14 atoms): 10 to 588 s each on 4 vCPUs (AMD EPYC).", "ωB97X-D3(BJ) relaxations of an anion, with its vibrations, and its single points in four functionals and with spin–orbit coupling, in PySCF, 3 runs (1 to 14 atoms): 13 to 656 s each on 4 vCPUs (AMD EPYC)."]}